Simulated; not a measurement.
{"formula": "Zr5TaGe4", "space_group": "P4/m", "property": "optical response and colour of a metal", "method": {"name": "r²SCAN", "program": "dft", "known_error": "In our tests on 21 metals, its reflectance near 633 nm missed the measured one by 4 percentage points in the median, but by 19 to 28 in copper, TiN and AuAl₂, and in an earlier test by 38 in VN."}, "notes": ["The spectrum is that of independent particles, without local fields or spin–orbit coupling. The free electrons' damping isn't calculated, but taken as 0.1 eV. The transitions between bands are smeared by 0.1 eV, and their lifetimes, which would smooth peaks and dips, are left out.", "A reflectance is a flat surface's at normal incidence, and the colour is that of its mirror reflection in daylight. They and ε are means over polarisations. The film is free-standing and has that mean ε, and the sunlight is AM1.5G. The sphere is far smaller than the wavelength, and a value for a range is a mean over photon energy.", "The lowest plasmon is taken as the first energy at which ε₁ rises through zero with an ε₂ under 2, or under 5 if that zero is sharp. The strongest peak of energy loss can lie far higher. Over 8 eV ε₁ often grazes zero, so the plasmon can be many eV wide, and another zero could have counted. Its energy hasn't been tested against measurement."], "structure": {"cell": {"a": 7.087, "c": 3.769}, "sites": [["Zr", "1a", 0, 0, 0], ["Zr", "4k", 0.1779, 0.3326, 0.5], ["Ta", "1c", 0.5, 0.5, 0], ["Ge", "4j", 0.1303, 0.6281, 0]], "relaxed_in": "r²SCAN", "starting_structure": "a calculated one, made by putting other elements into a structure from the Materials Project or the Crystallography Open Database and relaxing it with the learned potential PET-OMat"}, "values": {"unscreened_plasma_energy_of_free_electrons_eV": 3.5, "polarisation_of_plasmon_and_onset": "none, as they are those of the mean ε", "lowest_plasmon_eV": 17.96, "interband_onset_eV": null, "reflectance_percent": {"450 nm": 43, "550 nm": 47, "633 nm": 48, "650 nm": 47}, "permittivity_at_633_nm": {"ε1": 5.5, "ε2": 17}, "interband_ε2": {"0.5 eV": 44, "0.75 eV": 30, "1 eV": 26, "1.25 eV": 23, "1.5 eV": 21, "2 eV": 17, "3 eV": 14, "5 eV": 12}, "colour_CIELAB": {"L*": 74, "a*": 0, "b*": 3, "C*": 3}, "sunlight_absorbed_by_an_opaque_piece_percent": 49, "daylight_through_a_10_nm_film_percent": 27, "width_of_hyperbolic_range_eV": 0.0, "absorption_of_a_small_sphere_in_water_um2_per_um3": {"400 to 700 nm": 13, "700 to 1350 nm": 5.9}, "mean_interband_ε2_from_800_to_2500_nm": 27}, "ground_state": {"method": "r²SCAN", "program": "dft", "energy_above_hull_meV_per_atom": 19, "magnetic_order": "none"}, "notes_on_the_results": {"notes": ["The mean ε₁ first rises through zero at 0.92 eV, but with an ε₂ of 28 that is too damped to count as a plasmon. The lowest zero that is sharp, or has little loss, is the plasmon at 17.96 eV.", "The mean ε₂ of the transitions between bands is already over 1 at 0.3 eV, the lowest energy that is looked at, so no onset is given. A clear window, in which it stays under 1 just above the plasmon, is looked for only where the plasmon lies under 5 eV.", "At 633 nm, depending on the polarisation, it reflects 49% across c and 45% along c, a contrast of 4 points.", "The absorption of a small sphere of it in water has no strong, clear peak between 0.5 and 5 eV, but rises to 37 μm² per μm³ by 5 eV. The sphere's plasmon needs ε₁ near −3.5 and a small ε₂.", "From 4.99 eV to 5.82 eV, ε₁ is negative for one polarisation and positive for another. But to count as hyperbolic it has to be larger in size than ε₂ in both, and no such range is 0.05 eV wide. Within that stretch it comes nearest at 5.54 eV, where ε is 0.79 + 10i across c and −0.76 + 10i along c."]}, "run_times": {"this_property": ["r²SCAN single point with independent-particle optics (10 atoms, 300 k-points, 150-point k-mesh for the optics, 152 bands, k·p interpolation between the k-points): 77 s on 4 vCPUs (AMD EPYC)."]}}